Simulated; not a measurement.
{"formula": "Gd2Mo3O12", "space_group": "Pba2", "property": "band gap", "method": {"name": "HSE06, without phonons or spin–orbit coupling", "program": "dft", "known_error": "In our tests on 35 oxides of early transition metals to which it gave over 4 eV, HSE06's gap was always wider than the measured one, mostly an edge of absorption, by 1.0 eV on average."}, "notes": ["HSE06 with spin–orbit coupling isn't set up here for magnets.", "Coordinates of k are in the reciprocal axes of the conventional cell.", "The remaining notes are on the crystal's structure and ground state.", "A real form can lie above another if it is made at high pressure or temperature. DFT can also misrank two forms, as r²SCAN puts rutile above anatase, and hcp Co above bcc.", "r²SCAN can choose the wrong magnetic order, or give one to a crystal that really has none."], "caution": "The crystal's structure or ground state is in some doubt; see the notes after the results.", "structure": {"cell": {"a": 10.405, "b": 10.445, "c": 10.711}, "sites": [["Gd", "4c", 0.0075, 0.1886, 0], ["Gd", "4c", 0.1888, 0.5048, 0.4744], ["Mo", "4c", 0.0031, 0.7931, 0.38], ["Mo", "4c", 0.2056, 0.5122, 0.0936], ["Mo", "4c", 0.242, 0.7573, 0.7367], ["O", "4c", 0.0066, 0.3718, 0.4279], ["O", "4c", 0.0223, 0.1958, 0.2184], ["O", "4c", 0.1142, 0.3877, 0.0283], ["O", "4c", 0.1162, 0.1172, 0.4564], ["O", "4c", 0.1233, 0.829, 0.8305], ["O", "4c", 0.1288, 0.9942, 0.0483], ["O", "4c", 0.1451, 0.182, 0.8351], ["O", "4c", 0.1697, 0.6441, 0.6373], ["O", "4c", 0.1567, 0.6643, 0.0421], ["O", "4c", 0.1585, 0.8458, 0.4175], ["O", "4c", 0.1833, 0.3748, 0.6435], ["O", "4c", 0.1925, 0.5107, 0.2566]], "relaxed_in": "r²SCAN", "starting_structure": "a calculated one from the Open Quantum Materials Database"}, "values": {"band_gap_eV": 5.1, "gap_type": "indirect, but nearly direct", "valence_top_at": "zone-boundary point k = (0, 0.5, 0)", "conduction_bottom_at": "Γ", "least_direct_gap_eV": 5.11, "least_direct_gap_at": "Γ", "band_gap_with_spin_orbit_eV": null}, "ground_state": {"method": "r²SCAN", "program": "dft", "energy_above_hull_meV_per_atom": 9, "band_gap_eV": 4.03, "magnetic_order": "antiferromagnetic", "kind_of_order_is_decided_in_this_method": false}, "notes_on_the_results": {"notes": ["The remaining notes are on the crystal's structure and ground state.", "The crystal lies 9 meV per atom above another structure of this formula, a measured one (COD 4002087) in space group C2/c.", "The magnetic order is undecided, since the lowest states are too close to rank with confidence."]}, "run_times": {"this_property": ["HSE06 single point with band energies (68 atoms, 4 k-points, bands at 2 k-points, spin-polarised): 3.4 min on 32 vCPUs (Intel Xeon)."]}}